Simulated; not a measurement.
{"formula": "Ni2V2O7", "space_group": "P2_1/c", "property": "refractive index and optical absorption", "method": {"name": "r²SCAN+U by independent particles, moved to HSE06's gap, without excitons, local fields, phonons or spin–orbit coupling", "program": "dft", "known_error": "We have no test on magnets, and in our tests on 54 other crystals with direct gaps over 1.2 eV, it missed the refractive index measured below the gap by 3% on average."}, "notes": ["In a magnet one shift for all transitions is crude, and those within an ion's own shell, which colour many such crystals, are missing.", "The onsets share the error of HSE06's gap. In our tests on 44 magnetic insulators of 3d metals, HSE06 missed the measured gap, mostly an edge of absorption, by 0.7 eV on average, and was usually too wide.", "Coordinates of k are in the reciprocal axes of the conventional cell.", "The remaining notes are on the crystal's structure and ground state.", "In our tests on oxides of divalent Mn or Ni, the gap in r²SCAN with a U was mostly too narrow, by up to 1.8 eV.", "r²SCAN+U can choose the wrong magnetic order, or give one to a crystal that really has none."], "caution": "The crystal's structure or ground state is in some doubt; see the notes after the results.", "values": {"refractive_index_at_long_wavelengths": 2.21, "electronic_permittivity": 4.87, "refractive_index_at_589_nm": 2.3, "refractive_index_at_589_nm_by_polarisation": {"at 39° from a": 2.23, "at 49° from c": 2.31, "along b": 2.34}, "birefringence_at_long_wavelengths": 0.09, "birefringence_at_589_nm": 0.106, "abbe_number": 18, "onset_of_direct_absorption_at_1_per_μm_eV": 3.93, "onset_above_band_gap_eV": 0.09, "onset_of_direct_absorption_at_10_per_μm_eV": 4.13, "direct_absorption_at_589_nm_per_μm": 0, "efficiency_of_an_ideal_solar_cell_0.5_μm_thick_by_direct_absorption_percent": 0.1}, "structure": {"cell": {"a": 6.533, "b": 8.295, "c": 9.36, "beta": 99.97}, "sites": [["Ni", "4e", 0.1464, 0.1215, 0.4633], ["Ni", "4e", 0.3035, 0.1127, 0.1792], ["V", "4e", 0.1942, 0.0191, 0.8128], ["V", "4e", 0.3621, 0.7404, 0.0314], ["O", "4e", 0.0282, 0.0836, 0.2477], ["O", "4e", 0.1466, 0.6206, 0.9932], ["O", "4e", 0.1692, 0.1308, 0.9599], ["O", "4e", 0.2558, 0.1416, 0.6813], ["O", "4e", 0.3207, 0.6257, 0.6519], ["O", "4e", 0.3962, 0.6305, 0.3762], ["O", "4e", 0.4272, 0.1261, 0.3949]], "relaxed_in": "r²SCAN+U (U = 2.4 eV on Ni and 1 eV on V)", "starting_structure": "a measured one from the Crystallography Open Database"}, "ground_state": {"method": "r²SCAN+U", "program": "dft", "energy_above_hull_meV_per_atom": 0, "magnetic_order": "antiferromagnetic", "kind_of_order_is_decided_in_this_method": false}, "notes_on_the_results": {"notes": ["Every transition is moved up by 1.02 eV, which makes the least direct gap 3.84 eV, as in HSE06. That is also its band gap.", "The transition across r²SCAN+U's least direct gap, at the zone-boundary point k = (0, 0, 0.5), is weak: its Kane energy 2|p|²/m is 0.06 eV, as a mean over polarisations. The first transition at that point whose mean Kane energy is 1 eV or more lies 1.74 eV higher.", "Some polarisation reaches 1 per μm at 3.84 eV, and at 4.01 eV all of them do, a spread of 0.17 eV.", "Up to 11 eV, the mean ε₂, smoothed, has peaks of 6.0 at 5.3 eV and 6.1 at 6.6 eV.", "The remaining notes are on the crystal's structure and ground state.", "The magnetic order is undecided, since the lowest states are too close to rank with confidence."]}, "run_times": {"this_property": ["HSE06 single point with band energies (44 atoms, 16 k-points, bands at 1 k-point, spin-polarised): 7.9 min on 32 vCPUs (AMD EPYC).", "r²SCAN+U single point with independent-particle optics, 2 runs (44 atoms, 72 k-points, spin-polarised): 10 min (1 k-point for the optics, 145 empty bands) and 41 min (195 empty bands) on 16 vCPUs (Intel Xeon).", "Together these used 18 vCPU-hours."]}}